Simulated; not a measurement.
{"formula": "CaCu4P2", "space_group": "P4_2/mnm", "property": "Seebeck coefficient against doping and temperature", "of": {"carriers": "electrons"}, "method": {"name": "Boltzmann equation at a constant relaxation time, on r²SCAN's bands with spin–orbit coupling", "program": "The DFT code and BoltzTraP2 26.3.1", "known_error": "In our tests on six undoped semimetals at 300 K, it had the wrong sign in four, and missed the measured coefficients by 9 to 177 μV/K. In later tests with the DFT code on ScAs and WSi₂, whose bands overlap by over 1 eV, it had the right signs, and missed their small coefficients by up to 7 μV/K. Our only test on a doped crystal whose bands overlap by over 0.1 eV in r²SCAN was Cu₃SbSe₄, which is really a semiconductor, and there it missed measured coefficients by up to 340 μV/K."}, "notes": ["Each mass is that of one parabolic band with as many electrons and the same conductivity or Seebeck coefficient. Those are of the electrons alone, and count the undoped crystal's own among them.", "The values without an axis are for grains of all orientations side by side.", "While one sign of carrier conducts, the coefficient depends on how the relaxation time changes with energy, and not on its length. The second set of values has scattering in proportion to the density of states, which in doped crystals missed measurements by more, nearly always falling short, and sometimes had the wrong sign. Among undoped semimetals it had the measured sign in CoSi, NbP, NbAs, TaAs and ScAs, but on r²SCAN's bands not in Fe₂VAl.", "Doping only moves the Fermi level in the static crystal's bands, which is crude at 10²¹ per cm³. Phonon drag and polarons are left out, and whether the crystal can be so doped or so heated isn't calculated."], "caution": "Some of these results are doubtful; see the notes after them.", "values": {"net_doping_per_cm3": [1e+18, 1e+19, 1e+20, 1e+21], "seebeck_coefficient_microvolt_per_K": {"300 K": [-5, -5, -4, -4], "600 K": [-9, -9, -10, -11], "900 K": [-16, -16, -16, -19]}, "seebeck_coefficient_with_scattering_by_density_of_states_microvolt_per_K": {"300 K": [-10, -10, -9, -4], "600 K": [-12, -12, -11, -8], "900 K": [-12, -12, -12, -11]}, "seebeck_coefficient_by_axis_microvolt_per_K": {"a": {"300 K": [-16, -16, -16, -15], "600 K": [-31, -31, -31, -32], "900 K": [-46, -46, -46, -48]}, "c": {"300 K": [5, 5, 5, 7], "600 K": [8, 8, 9, 11], "900 K": [10, 10, 11, 12]}}, "conductivity_over_relaxation_time_1e18_per_ohm_m_s": {"300 K": [190, 190, 200, 200], "600 K": [190, 190, 200, 210], "900 K": [200, 200, 200, 210]}, "conductivity_over_relaxation_time_by_axis_1e18_per_ohm_m_s": {"a": {"300 K": [130, 130, 130, 160], "600 K": [130, 130, 130, 160], "900 K": [140, 140, 140, 160]}, "c": {"300 K": [320, 320, 320, 300], "600 K": [320, 320, 320, 300], "900 K": [320, 320, 320, 300]}}, "undoped_seebeck_coefficient_microvolt_per_K": {"300 K": -5, "600 K": -9, "900 K": -16}, "undoped_seebeck_coefficient_with_scattering_by_density_of_states_microvolt_per_K": {"300 K": -10, "600 K": -12, "900 K": -12}, "undoped_seebeck_coefficient_by_axis_microvolt_per_K": {"a": {"300 K": -16, "600 K": -31, "900 K": -46}, "c": {"300 K": 5, "600 K": 8, "900 K": 10}}, "undoped_conductivity_over_relaxation_time_1e18_per_ohm_m_s": {"300 K": 190, "600 K": 190, "900 K": 200}, "undoped_conductivity_over_relaxation_time_by_axis_1e18_per_ohm_m_s": {"a": {"300 K": 130, "600 K": 130, "900 K": 140}, "c": {"300 K": 320, "600 K": 320, "900 K": 320}}, "undoped_carriers_of_each_sign_per_cm3": {"300 K": 1.5e+21, "600 K": 1.6e+21, "900 K": 1.6e+21}, "fermi_level_above_the_conduction_band_bottom_eV": {"300 K": [0.53, 0.53, 0.53, 0.61], "600 K": [0.53, 0.53, 0.54, 0.61], "900 K": [0.53, 0.53, 0.54, 0.61]}, "conductivity_mass_in_electron_masses": {"300 K": [0.46, 0.46, 0.46, 0.47], "600 K": [0.46, 0.46, 0.46, 0.47], "900 K": [0.47, 0.47, 0.47, 0.48]}, "seebeck_mass_in_electron_masses": {"300 K": [0.98, 0.98, 0.99, 1.1], "600 K": [1.0, 1.0, 1.0, 1.2], "900 K": [1.1, 1.1, 1.1, 1.2]}, "highest_power_factor_over_relaxation_time_1e10_W_per_m_K2_s": {"300 K": 0.4, "600 K": 2.4, "900 K": 7.4}, "doping_at_that_power_factor_per_cm3": {"300 K": 1e+17, "600 K": 1e+21, "900 K": 1e+21}, "seebeck_coefficient_at_that_power_factor_microvolt_per_K": {"300 K": -5, "600 K": -11, "900 K": -19}, "overlap_of_these_bands_eV": 0.94}, "structure": {"cell": {"a": 7.256, "c": 3.769}, "sites": [["Ca", "2a", 0, 0, 0], ["Cu", "8i", 0.1639, 0.5834, 0], ["P", "4f", 0.2805, 0.2805, 0]], "relaxed_in": "r²SCAN", "starting_structure": "a calculated one from the Materials Project"}, "ground_state": {"method": "r²SCAN", "program": "dft", "energy_above_hull_meV_per_atom": 0, "magnetic_order": "none"}, "notes_on_the_results": {"notes": ["The undoped crystal's own electrons and holes change the coefficient by 10 μV/K or more up to 10²¹ per cm³ at 300 K, up to 10²¹ at 600 K and up to 10²¹ at 900 K, and the second set's often at heavier doping and lower temperature too. Those values hang on the overlap, and on giving electrons and holes the same relaxation time. r²SCAN can close a real gap.", "The bands have an overlap of 0.94 eV, against an overlap of 0.85 eV without spin–orbit coupling. A narrow gap or an overlap can change much with the method, and these results with it.", "Within 0.3 eV of their bottom, the conduction bands have minima at a point near k = (0, 0, 0.25) (2 valleys). Here k is in the reciprocal axes of the conventional cell. Valleys with a barrier of under 15 meV between them count as one.", "BoltzTraP2 interpolated the bands from 665 k-points that symmetry leaves distinct, and misses further points in and around the overlap by about 8 meV.", "If the real crystal has a gap, even HSE06 may leave it too narrow or closed, since the structure was relaxed without one, which can move the bonds that set it.", "The undoped values hang on the overlap, and the coefficient above all on the assumption that electrons and holes have the same relaxation time.", "The highest power factor is sought among the dopings of 10¹⁷ to 10²¹ per cm³ that give the coefficient the carriers' own sign, and leave the Fermi level within 0.5 eV of the overlap. At 300, 600 and 900 K it is still rising at one of those limits. At 300, 600 and 900 K its coefficient is under 100 μV/K in size, so the carriers' own conduction of heat would leave a poor thermoelectric.", "The remaining notes are on the crystal's structure and ground state.", "Learned potentials relaxed some other structures of this formula and put them higher, and DFT didn't calculate them, so one may still be lower."]}, "run_times": {"this_property": ["r²SCAN+SOC single point with band energies, 6 runs (14 atoms, 252 k-points): from 30 s (bands at 30 k-points) to 87 s (bands at 164 k-points) on 16 vCPUs (AMD EPYC), summing to 6.6 min.", "BoltzTraP2, band interpolation and Boltzmann transport (14 atoms, 12 bands, 665 irreducible k-points): 14 s on 4 vCPUs (Intel Xeon).", "BoltzTraP2, band interpolation and search for valleys (14 atoms, 12 bands, 665 irreducible k-points): 18 s on 4 vCPUs (Intel Xeon).", "Together these used 1.8 vCPU-hours."]}}